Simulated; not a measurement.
{"formula": "PtSn", "space_group": "Pnma", "property": "optical response and colour of a metal", "method": {"name": "r²SCAN", "program": "dft", "known_error": "In our tests on 21 metals, its reflectance near 633 nm missed the measured one by 4 percentage points in the median, but by 19 to 28 in copper, TiN and AuAl₂, and in an earlier test by 38 in VN."}, "notes": ["The spectrum is that of independent particles, without local fields or spin–orbit coupling. The free electrons' damping isn't calculated, but taken as 0.1 eV. The transitions between bands are smeared by 0.1 eV, and their lifetimes, which would smooth peaks and dips, are left out.", "A reflectance is a flat surface's at normal incidence, and the colour is that of its mirror reflection in daylight. They and ε are means over polarisations. The film is free-standing and has that mean ε, and the sunlight is AM1.5G. The sphere is far smaller than the wavelength, and a value for a range is a mean over photon energy.", "The lowest plasmon is taken as the first energy at which ε₁ rises through zero with an ε₂ under 2, or under 5 if that zero is sharp. The strongest peak of energy loss can lie far higher. Over 8 eV ε₁ often grazes zero, so the plasmon can be many eV wide, and another zero could have counted. Its energy hasn't been tested against measurement."], "structure": {"cell": {"a": 6.158, "b": 3.974, "c": 6.401}, "sites": [["Pt", "4c", 0.0078, 0.25, 0.1929], ["Sn", "4c", 0.1927, 0.25, 0.5934]], "relaxed_in": "r²SCAN", "starting_structure": "a calculated one from the Alexandria database"}, "values": {"unscreened_plasma_energy_of_free_electrons_eV": 4.84, "least_unscreened_plasma_energy_over_polarisations_eV": 4.38, "polarisation_of_plasmon_and_onset": "along b", "lowest_plasmon_eV": 15.58, "interband_onset_eV": null, "reflectance_percent": {"450 nm": 57, "550 nm": 61, "633 nm": 58, "650 nm": 57}, "permittivity_at_633_nm": {"ε1": 3.5, "ε2": 29}, "interband_ε2": {"0.5 eV": 43, "0.75 eV": 29, "1 eV": 28, "1.25 eV": 26, "1.5 eV": 25, "2 eV": 29, "3 eV": 13, "5 eV": 9.3}, "colour_CIELAB": {"L*": 82, "a*": -4, "b*": 3, "C*": 4}, "sunlight_absorbed_by_an_opaque_piece_percent": 41, "daylight_through_a_10_nm_film_percent": 16, "width_of_hyperbolic_range_eV": 0.0, "absorption_of_a_small_sphere_in_water_um2_per_um3": {"400 to 700 nm": 13, "700 to 1350 nm": 4.9}, "mean_interband_ε2_from_800_to_2500_nm": 29}, "ground_state": {"method": "r²SCAN", "program": "dft", "energy_above_hull_meV_per_atom": 77, "magnetic_order": "none"}, "notes_on_the_results": {"notes": ["The free electrons' plasma energy is 4.84 eV (4.9 along a, 5.2 along b and 4.4 along c). The plasmon is given for light polarised along b, where the crystal conducts best. That polarisation's ε₁ first rises through zero at 1.49 eV, but with an ε₂ of 28 that is too damped to count as a plasmon. The lowest zero that is sharp, or has little loss, is the plasmon at 15.58 eV.", "Up to 8 eV, the mean ε₂ of the transitions between bands has a local peak of 44 at 0.4 eV. For light polarised along b, the ε₂ of the transitions between bands is already over 1 at 0.3 eV, the lowest energy that is looked at, so no onset is given. A clear window, in which it stays under 1 just above the plasmon, is looked for only where the plasmon lies under 5 eV.", "At 633 nm, by axis, ε is 3.0 + 29i along a, −1.3 + 34i along b and 8.9 + 23i along c. Depending on the polarisation, it reflects 58% along a, 63% along b and 52% along c, a contrast of 11 points.", "The absorption of a small sphere of it in water has no strong, clear peak between 0.5 and 5 eV, but rises to 55 μm² per μm³ by 5 eV. The sphere's plasmon needs ε₁ near −3.5 and a small ε₂.", "From 2.82 eV to 3.81 eV, ε₁ is negative for one polarisation and positive for another, and that is the widest of several such stretches. But to count as hyperbolic it has to be larger in size than ε₂ in both, and no such range is 0.05 eV wide. Within that stretch it comes nearest at 3.44 eV, where ε is −1.8 + 13i along a, −3.5 + 8.8i along b and 4.5 + 13i along c.", "The remaining notes are on the crystal's structure and ground state.", "The crystal lies 77 meV per atom above another structure of this formula, a measured one (COD 1539840) in space group P6_3/mmc."]}, "run_times": {"this_property": ["r²SCAN single point with independent-particle optics (8 atoms, 400 k-points, 200-point k-mesh for the optics, 132 bands, k·p interpolation between the k-points): 3.0 min on 4 vCPUs (Intel Xeon)."]}}